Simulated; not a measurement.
{"formula": "PbS", "space_group": "Fm-3m", "property": "a dopant's or impurity's charge states, levels and formation energy", "of": {"defect": "P on S's site"}, "series": ["Guests on S's site in PbS (Fm-3m)", "P on S's site in different crystals"], "results": {"r²SCAN+rVV10": {"method": {"name": "r²SCAN+rVV10 supercell at one k-point, searched from several starting structures in PBEsol, corrected for its size, and set against HSE06's band edges, with the energies of the states that are stable or nearly so from a larger supercell of 128 atoms at four k-points", "program": "VASP 6.6.1 for the supercells and the alignment of the band edges, and our DFT code for the host's permittivities, gap in HSE06 and competing phases, with our own scripts for the search, the relaxations and the size correction", "known_error": "As it's run here, 23 levels of single acceptors were 0.20 eV from measured ones on average, or 48% of their mean depth, and mostly too deep. It gave no value for 1 more, which may be the harder ones. For impurities of all sorts it missed our pass mark in Ge, since it lacked over a fifth of the levels and it often mistook the change from one guest to another: 29 levels were 24% of the gap off on average, and mostly too high. The tests of the method as it's run here weren't blind: the calculation, and our rules for which values count, were refined after results on those cases had been seen, though nothing was fitted to them. With earlier builds and no larger supercell, a blind test missed our pass mark on 15 acceptors, whose depths were 0.20 eV from measured ones on average (75% of the mean depth), and mostly too large. Formation energies were checked only for 8 interstitial 3d metals in Si, and were 0.43 eV (16%) from measured ones on average, and mostly too low.", "formation_energies": "They are VASP's, all shifted by under 0.01 eV, which is our DFT code's difference from it on single points at a charge of −1, each with its own elements. That is because VASP's PAW files here are lighter."}, "values": {"host_band_gap_in_HSE06_eV": 0.8, "stable_charges": [0, -1], "transition_levels": [{"charges": "0/-1", "rests_on": "a hydrogen-like model with r²SCAN's band mass", "above_valence_band_eV": 0.0, "below_conduction_band_eV": 0.8, "kind": "shallow acceptor"}], "formation_energy_with_fermi_level_at_valence_band_top_eV": {"0": 0.65, "-1": 0.65}, "formation_energy_with_fermi_level_in_mid_gap_eV": 0.24, "growth_for_these_energies": {"favours_the_defect": "most", "chemical_potentials_from_elements_at_0_K_eV": {"P": -0.04, "S": -1.31}, "in_equilibrium_with": ["solid Pb₃P₂ from Alexandria", "solid PbP₇ from the Materials Project"]}}, "bader_charges": {"method": "Bader's partition of r²SCAN+rVV10's density in our DFT code, on VASP's structures and spins, in units of e. They are usually much smaller than formal charges.", "by_the_cell's_charge": {"−1": {"guest": -1.11, "atom_that_it_replaces": -1.06, "nearest_neighbours": [{"element": "Pb", "count": 6, "mean_charge": 0.98, "in_the_perfect_crystal": 1.06}]}}}, "second_code": {"method": "Our DFT code repeated the stable states in r²SCAN+rVV10 as single points on VASP's structures and spins, with its own PAW files and its own energies of the elements. It then searched each for a lower electronic state, with the spin free and the atoms held. The structures, the band edges, any change in a larger supercell and any hydrogen-like estimate are taken from the first calculation, so those aren't checked.", "formation_energy_from_the_elements_in_mid_gap": {"VASP_eV": 1.51, "dft_eV": 1.51, "difference_as_percent": 0.1}, "search_by_charge": {"−1": "It found no state more than 0.05 eV lower."}}}, "HSE06": {"method": {"name": "HSE06 supercell at one k-point, with the atoms relaxed from where r²SCAN+rVV10 left them after a search in PBEsol, and corrected for its size, with r²SCAN+rVV10's changes of energy in a larger supercell of 128 atoms at four k-points", "program": "Our DFT code, after the semilocal runs in VASP 6.6.1, with our own scripts for the search, the relaxations and the size correction", "known_error": "As it's run here, 22 levels of single acceptors were 0.12 eV from measured ones on average, or 29% of their mean depth. It gave no value for 2 more, which may be the harder ones. For impurities of all sorts it missed our pass mark in Ge, since it lacked over a fifth of the levels and it often mistook the change from one guest to another: 30 levels were 24% of the gap off on average, and mostly too high. The tests of the method as it's run here weren't blind: the calculation, and our rules for which values count, were refined after results on those cases had been seen, though nothing was fitted to them."}, "values": {"host_band_gap_eV": 0.8, "stable_charges": [0, -1], "transition_levels": [{"charges": "0/-1", "rests_on": "a hydrogen-like model with r²SCAN's band mass", "above_valence_band_eV": 0.0, "below_conduction_band_eV": 0.8, "kind": "shallow acceptor"}]}}, "DD-RSH-CAM": {"method": {"name": "DD-RSH-CAM supercell at one k-point, with the atoms relaxed from where r²SCAN+rVV10 left them after a search in PBEsol, and corrected for its size, with r²SCAN+rVV10's changes of energy in a larger supercell of 128 atoms at four k-points", "program": "Our DFT code, after the semilocal runs in VASP 6.6.1, with our own scripts for the search, the relaxations and the size correction", "known_error": "As it's run here, 20 levels of single acceptors were 0.53 eV from measured ones on average, or 122% of their mean depth, and mostly too deep. We count that as a miss. It gave no value for 4 more, which may be the harder ones. For impurities of all sorts it missed our pass mark in Ge, since it lacked over a fifth of the levels and it often mistook the change from one guest to another: 30 levels were 23% of the gap off on average, and mostly too high. The tests of the method as it's run here weren't blind: the calculation, and our rules for which values count, were refined after results on those cases had been seen, though nothing was fitted to them."}, "values": {"host_band_gap_eV": 0.59, "stable_charges": [0, -1], "transition_levels": [{"charges": "0/-1", "rests_on": "a hydrogen-like model with r²SCAN's band mass", "above_valence_band_eV": 0.0, "below_conduction_band_eV": 0.59, "kind": "shallow acceptor"}]}}}, "formation_energy_from_the_elements_in_mid_gap": {"about": "The guest comes from its element at 0 K, and any atom that it replaces returns to its own, so no compound limits their chemical potentials. The Fermi level is in the middle of HSE06's gap, and each method has its own lowest charge there. The elements have r²SCAN's structures and magnetic orders in each method, but for weak moments and moves worth under 0.05 eV, and any change that r²SCAN found in a larger supercell is added in each. Unless it's noted otherwise, the r²SCAN and rev-vdW-DF2 values are VASP's, shifted by our DFT code's difference from it on single points in r²SCAN. The HSE06 value comes from the same code and supercells as its levels, with no dispersion forces. The rev-vdW-DF2 value comes from single points in VASP on r²SCAN's structures and spins, at each charge within 0.5 eV of the lowest in r²SCAN. HSE06's and rev-vdW-DF2's formation energies haven't been checked against measurements.", "r²SCAN+rVV10": {"program": "VASP, shifted towards our DFT code", "charge": -1, "energy_eV": 1.51}, "HSE06": {"program": "our DFT code", "charge": -1, "energy_eV": 1.44, "by_charge_with_fermi_level_at_valence_band_top_eV": {"−1": 1.85}}, "rev-vdW-DF2": {"program": "VASP, shifted towards our DFT code", "charge": -1, "energy_eV": 1.4}, "agreement": {"on_the_sign": "they agree", "spread_eV": 0.11, "spread_as_percent_of_the_mean_size": 8}}, "explaining_quantities": {"about": "These are for the first supercell, and the charges that came out stable, except those whose energy is only an estimate. Each functional relaxes from the last one's structure, and stops once it's predicted to gain under 8 meV more (16 in r²SCAN, after its first step), so distances may be a few hundredths of an Å off its own minimum, or still the last one's. One k-point can split bonds that should be equal, by as much as 6% for a soft centre in a narrow gap, and so a splitting of that size doesn't show a real distortion. A guest's move off its site may be false too. Orbitals are Kohn–Sham ones at the supercell's one k-point, which misses the band edges, and count from that functional's own valence-band top with no correction for the cell's charge, so they aren't transition levels. The nearest atoms needn't all be bonded.", "host_band_edges_on_r²SCAN+rVV10's_structure_with_the_mean_potentials_aligned": {"r²SCAN+rVV10": {"valence_band_top_eV": 0.0, "conduction_band_bottom_eV": 0.6}, "HSE06": {"valence_band_top_eV": -0.15, "conduction_band_bottom_eV": 0.66}}, "host_static_permittivity_in_r²SCAN_principal_values": [217.1, 217.1, 217.1], "r²SCAN+rVV10": {"moments_and_shares": "within VASP's atomic spheres", "nearest_atoms_of_the_replaced_atom_Å": {"Pb": [2.97, 2.97, 2.97, 2.97, 2.97, 2.97]}, "by_charge": {"-1": {"no_atom_moved_in_this_functional": true, "nearest_atoms_Å": {"Pb": [2.87, 2.88, 2.89, 2.9, 2.9, 2.9]}, "guest_off_its_site_Å": 0.0, "largest_move_of_a_host_atom_Å": 0.1, "the_cell's_moment_μB": 0, "highest_filled_orbital": {"eV": -0.2, "percent_on_the_guest": 9}, "lowest_empty_orbital": {"eV": 0.94, "percent_on_the_guest": 0}}}}, "HSE06": {"moments_and_shares": "Hirshfeld's and Voronoi's, in our DFT code", "nearest_atoms_of_the_replaced_atom_Å": {"Pb": [2.97, 2.97, 2.97, 2.97, 2.97, 2.97]}, "by_charge": {"-1": {"nearest_atoms_Å": {"Pb": [2.86, 2.86, 2.88, 2.89, 2.89, 2.89]}, "guest_off_its_site_Å": 0.01, "largest_move_of_a_host_atom_Å": 0.11, "the_cell's_moment_μB": 0, "highest_filled_orbital": {"eV": -0.25, "percent_on_the_guest": 12}, "lowest_empty_orbital": {"eV": 1.17, "percent_on_the_guest": 1}}}}, "DD-RSH-CAM": {"moments_and_shares": "Hirshfeld's and Voronoi's, in our DFT code", "nearest_atoms_of_the_replaced_atom_Å": {"Pb": [2.97, 2.97, 2.97, 2.97, 2.97, 2.97]}, "by_charge": {"-1": {"nearest_atoms_Å": {"Pb": [2.85, 2.86, 2.87, 2.88, 2.89, 2.89]}, "guest_off_its_site_Å": 0.01, "largest_move_of_a_host_atom_Å": 0.11, "the_cell's_moment_μB": 0, "highest_filled_orbital": {"eV": -0.3, "percent_on_the_guest": 11}, "lowest_empty_orbital": {"eV": 0.97, "percent_on_the_guest": 1}}}}}, "structure": {"host": {"relaxed_in": "r²SCAN+rVV10", "relaxed_by": "our DFT code", "cell": {"a": 5.942}, "sites": [["Pb", "4a", 0, 0, 0], ["S", "4b", 0.5, 0.5, 0.5]], "starting_structure": "a measured one from the Crystallography Open Database"}, "defect_in_r²SCAN+rVV10": {"supercell_vectors_Å": [[8.913, 0.0, -8.913], [0.0, 8.913, -8.913], [8.913, 8.913, 0.0]], "the_16_nearest_atoms_from_the_guest_by_charge_Å": {"-1": [["Pb", 0.01, 0.0, -2.87], ["Pb", -2.88, 0.01, 0.01], ["Pb", 2.89, 0.0, 0.01], ["Pb", 0.02, -2.9, 0.02], ["Pb", 0.03, 2.9, 0.03], ["Pb", 0.0, 0.0, 2.9], ["S", 2.96, 2.97, -0.03], ["S", 2.96, -0.01, 2.97], ["S", -0.03, 2.97, 2.97], ["S", 2.97, -2.99, -0.02], ["S", -0.02, -2.98, 2.97], ["S", -2.98, 0.0, -2.98], ["S", 0.0, -2.98, -2.99], ["S", -3.0, -2.98, 0.0], ["S", 2.98, 0.0, -2.99], ["S", -0.01, 2.98, -3.0]]}}}, "notes": {"on all the methods": ["Charges from +1 to −1 were calculated, in a supercell of 54 atoms whose images lie 12.6 Å apart. There, at one mean-value k-point, away from Γ, VASP relaxed 15 defect structures with PBEsol, and then, with r²SCAN+rVV10, the best at each charge that the defect held. A relaxation stops, often at its first step in the second functional, once it is predicted to gain under 4 meV more in the first or 8 meV in the second (16 after its first step), and that gain is counted. One that runs out of steps may have up to 50 meV left. The size correction (after Kumagai and Oba) uses a static permittivity of over 200. Of the structures in PBEsol, 4 began from random distortions, at a charge of −1. Where PBEsol left other forms near the best there, the lowest few were relaxed in r²SCAN+rVV10 too. Last, one in PBEsol began from the best structure of a nearby charge. That stage found no clearly lower state that is counted.", "Only the nearest neighbours are listed, so longer bonds may be left out.", "Every value leaves out spin–orbit coupling, which in r²SCAN+rVV10 narrows the host's gap by 0.48 eV (82%).", "The host was relaxed with its symmetry kept. On a coarser k-mesh that both codes took, VASP's gap with the supercell's PAW files differs from our DFT code's in HSE06 by +0.011 eV (+1.4%), and in DD-RSH-CAM by +0.051 eV (+8.7%). The conduction-band bottom is set by our DFT code's gap, so depths below it from VASP's cells would change by as much against VASP's own.", "DD-RSH-CAM's share of exact exchange comes from the electronic permittivity in r²SCAN, and wasn't made self-consistent. Fitted to the screening in the random-phase approximation on r²SCAN's bands, its inverse range is 1.22 Å⁻¹.", "Spin–orbit coupling closes the host's gap in r²SCAN, or nearly does, and may invert its bands, so that gap's change may understate how far the edges move.", "The search can still miss a lower structure. In 91 settled defects of a random sample, twelve further random starting structures at each charge that they held lowered the least energy at some Fermi level by over 0.1 eV in 11, in r²SCAN's first supercell. The median of those falls was 0.4 eV (17% of the gap), and the largest 1.9 eV. Counting unstable charges too, 27 of 424 states fell by over 0.1 eV. This record's values include no such further random structures.", "To scale any error here, 0.1 eV is 12% of this crystal's gap in HSE06. The tests and other runs of ours that the methods' notes cite mostly used earlier builds of the programs."], "on r²SCAN+rVV10": ["Aligned by the mean electrostatic potential, HSE06's valence-band top lies 0.15 eV below r²SCAN+rVV10's, and its conduction-band bottom 0.06 eV above r²SCAN+rVV10's, whose gap is 0.60 eV with the supercell's settings. Unless it is said below, a deep level stays put while those edges move, so its depth changes by that edge's shift.", "With r²SCAN+rVV10, VASP also relaxed the states that are stable or nearly so in a larger supercell, of 128 atoms whose images lie 16.8 Å apart, and corrected them likewise. That changed their energies by −0.03 eV at −1. In that cell they and the perfect crystal were last relaxed with four k-points in place of one, which by itself changed their energies by up to 0.01 eV. The results include those changes, while the structures are the first cell's. Any other charge takes the change of the nearest one that was repeated. Counting from the valence-band top, the first cell alone gave (0/−1) shallow, under 0.01 eV from the valence-band top by a hydrogen-like model.", "The level (0/−1) is shallow: no deeper state of its hole was found by a search that began in PBEsol, and a hydrogen-like model with a calculated band mass of 0.16 free-electron masses binds it by under 0.01 eV. No positive state was found to be stable in the gap (though the crossing (+1/−1) lies only 0.34 eV inside the valence band).", "At a charge of −1, it has 6 Pb at 2.87 to 2.90 Å, where S had 6 Pb at 2.97 Å.", "At a charge of +1 it or the atoms near it can rearrange, but the best such structure that was found misses being stable by 0.68 eV where it comes nearest: it has 1 S at 2.21 Å and 4 Pb at 2.76 to 2.95 Å, where S had 6 Pb at 2.97 Å (of which 2 Pb are now 3.62 to 3.65 Å away), and lies 0.9 Å off the site, and one S atom has moved 1.1 Å towards the defect's site.", "With the Fermi level less than 0.16 eV below the conduction-band bottom its energy is below zero, so it would form until it had pushed the Fermi level back.", "The chemical potentials rest on energies at 0 K in r²SCAN+rVV10, by our DFT code, of the elements, the host and any competing phases, each relaxed within its symmetry and searched for lower magnetic states in small cells. Those phases were picked from lists of known and predicted crystals by earlier calculations and learned potentials' estimates, so one may have been missed. Unmeasured cells that seem to be only the host with a little of the guest weren't counted.", "The potentials depend on a compound of which our lists have no measured structure. If it isn't really so stable, the defect would usually cost less."], "on HSE06": ["Our DFT code then relaxed the perfect cell and three of the defect's structures in HSE06, on the same lattice but without dispersion forces. The perfect cell's atoms hardly moved. The valence-band top is the perfect cell's highest level, moved by HSE06's step from its k-point to the true top, and the gap of 0.8 eV is HSE06's by our DFT code.", "At each structure's end our DFT code searched for a lower electronic state, with the net spin free. The atoms were held in that search, so it can miss a state that is lower only once they have moved. For the states that count it found none more than 0.03 eV lower.", "With r²SCAN+rVV10, VASP also relaxed the states that are stable or nearly so in a larger supercell, of 128 atoms whose images lie 16.8 Å apart, and corrected them likewise. That changed their energies by −0.03 eV at −1. In that cell they and the perfect crystal were last relaxed with four k-points in place of one, which by itself changed their energies by up to 0.01 eV. HSE06 wasn't run in that cell, and its energies at those charges are given the same changes. Any other charge takes the change of the nearest one that was repeated.", "As the Fermi level rises through the gap, the defect's charge goes from 0 to −1. (0/−1) is shallow: no deeper state of its hole was found, and a hydrogen-like model with a calculated band mass of 0.16 free-electron masses binds it by under 0.01 eV. No positive state was found to be stable in the gap (though the crossing (+1/−1) lies only 0.26 eV inside the valence band).", "Counting from the valence-band top, the study from r²SCAN+rVV10's energies, in the same gap, has (0/−1) shallow, under 0.01 eV from the valence-band top by a hydrogen-like model.", "At a charge of −1, it has 6 Pb at 2.86 to 2.89 Å, where S had 6 Pb at 2.97 Å.", "At a charge of +1 it can rearrange, but the best such structure that was found misses being stable by 0.53 eV where it comes nearest: it has 1 S at 2.20 Å and 4 Pb at 2.75 to 2.96 Å, where S had 6 Pb at 2.97 Å (of which 2 Pb are now 3.65 to 3.69 Å away), and lies 0.9 Å off the site, and one S atom has moved 1.1 Å towards the defect's site.", "The defect's own relaxation in HSE06 gained 0.04 eV at +1, 0.01 eV at 0 and 0.01 eV at −1.", "A shallow level's depth isn't the hybrid's own, since the model takes the mass and permittivity that the study in r²SCAN used."], "on DD-RSH-CAM": ["Our DFT code then relaxed the perfect cell and three of the defect's structures in DD-RSH-CAM, on the same lattice but without dispersion forces. The perfect cell's atoms hardly moved. The valence-band top is the perfect cell's highest level, moved by DD-RSH-CAM's step from its k-point to the true top, and the gap of 0.6 eV is DD-RSH-CAM's by our DFT code. DD-RSH-CAM's share of exact exchange falls from 100% at short range to 7% at long range, which is the inverse of the crystal's electronic permittivity, and is half way between at 0.4 Å.", "At each structure's end our DFT code searched for a lower electronic state, with the net spin free. The atoms were held in that search, so it can miss a state that is lower only once they have moved. For the states that count it found none more than 0.03 eV lower.", "With r²SCAN+rVV10, VASP also relaxed the states that are stable or nearly so in a larger supercell, of 128 atoms whose images lie 16.8 Å apart, and corrected them likewise. That changed their energies by −0.03 eV at −1. In that cell they and the perfect crystal were last relaxed with four k-points in place of one, which by itself changed their energies by up to 0.01 eV. DD-RSH-CAM wasn't run in that cell, and its energies at those charges are given the same changes. Any other charge takes the change of the nearest one that was repeated.", "As the Fermi level rises through the gap, the defect's charge goes from 0 to −1. (0/−1) is shallow: no deeper state of its hole was found, and a hydrogen-like model with a calculated band mass of 0.16 free-electron masses binds it by under 0.01 eV. No positive state was found to be stable in the gap (though the crossing (+1/−1) lies only 0.37 eV inside the valence band).", "Counting from the valence-band top, the study from r²SCAN+rVV10's energies, in HSE06's gap of 0.8 eV, has (0/−1) shallow, under 0.01 eV from the valence-band top by a hydrogen-like model.", "At a charge of −1, it has 6 Pb at 2.85 to 2.89 Å, where S had 6 Pb at 2.97 Å.", "At a charge of +1 it can rearrange, but the best such structure that was found misses being stable by 0.75 eV where it comes nearest: it has 1 S at 2.20 Å and 4 Pb at 2.76 to 2.97 Å, where S had 6 Pb at 2.97 Å (of which 2 Pb are now 3.65 to 3.68 Å away), and lies 0.9 Å off the site, and one S atom has moved 1.1 Å towards the defect's site.", "The defect's own relaxation in DD-RSH-CAM gained 0.03 eV at +1, 0.00 eV at 0 and 0.00 eV at −1.", "A shallow level's depth isn't the hybrid's own, since the model takes the mass and permittivity that the study in r²SCAN used."]}, "run_times": ["HSE06 single point, with a search for lower states, in our DFT code (54 atoms): 236 s on 8 vCPUs (AMD EPYC).", "HSE06 relaxation, with a search for lower states, in our DFT code, 4 runs (54 atoms): 85 to 1,354 s each on 8 vCPUs (AMD EPYC, Intel Xeon).", "HSE06 band edges of the host in our DFT code (2 atoms): 5 s on 16 vCPUs (AMD EPYC).", "DD-RSH-CAM single point, with a search for lower states, in our DFT code (54 atoms): 211 s on 8 vCPUs (AMD EPYC).", "DD-RSH-CAM relaxation, with a search for lower states, in our DFT code, 4 runs (54 atoms): 161 to 733 s each on 8 vCPUs (AMD EPYC, Intel Xeon).", "DD-RSH-CAM band edges of the host in our DFT code (2 atoms): 6 s on 16 vCPUs (AMD EPYC).", "HSE06 single point of a reference in our DFT code, 2 runs (4 to 32 atoms): 9 to 44 s each on 8 vCPUs (AMD EPYC).", "r²SCAN+rVV10 single point, with a search for lower states, in our DFT code, 2 runs (54 atoms): 29 to 33 s each on 8 vCPUs (AMD EPYC).", "r²SCAN+rVV10 single point of a reference in our DFT code, 2 runs (4 to 32 atoms): 5 to 6 s each on 8 vCPUs (AMD EPYC, Intel Xeon)."]}